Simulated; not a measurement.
{"formula": "DyGa3", "space_group": "Pm-3m", "property": "orbital make-up of the electronic states", "method": {"name": "r²SCAN, with Löwdin's projections of the states", "program": "our DFT code", "known_error": "In our tests on 61 crystals, our DFT code and VASP agreed within 0.05 eV on a centre and 1 point on a share nine times in ten, but another choice of orbitals often changes a share by 10 to 60% of itself, and typically moves a centre by 0.1 eV, or by 0.3 for an early metal's d and 0.7 for a metal's p."}, "notes": ["Our DFT code projects the states on free atoms' orbitals, made orthogonal by Löwdin's method, and our own script averages over energy, so counts and shares are approximate.", "A shell's centre is the mean energy of the middle 80% of its filled states, over all its element's atoms, and its marks are the means around their 10% and 90% points. Its count includes its share of the bonds, so a formally empty shell has one too.", "Energies are from the Fermi level, and states are counted down to −17 eV. A shell may have gaps between its marks, so its centre is a mean and needn't be a level. Weight in a distant band can pull a mark far out, and the centre too.", "Densities of states are of both spins, and are converged to about 5%, except beside narrow peaks and in dips. Those at the Fermi level are averaged over about 0.1 eV, so beside a steep edge they take in its tail.", "The rest of the states lies in shells that aren't named, such as most elements' outer s, or in no orbital, as between the atoms. Most metals' empty p shells aren't projected on, so their neighbours' counts and shares take in part of that weight.", "The d shell of Dy is wide enough to take in part of the neighbours' states, so its weight in the filled states and at the Fermi level can be too high.", "The remaining notes are on the crystal's structure and ground state.", "A real form can lie above another if it is made at high pressure or temperature. DFT can also misrank two forms, as r²SCAN puts rutile above anatase, and hcp Co above bcc.", "Dy is calculated as trivalent, with its 4f electrons held in the core, so their moment and levels are left out. Its PAW file is pslibrary's, regenerated with an added f projector that was set by agreement with VASP."], "caution": "The crystal's structure or ground state is in some doubt; see the notes after the results.", "values": {"filled_shells": {"Dy 5d": {"electrons_per_atom": 2.6, "centre_eV": -2.73, "lower_mark_eV": -6.8, "upper_mark_eV": -0.5}, "Ga 4s": {"electrons_per_atom": 1.1, "centre_eV": -6.08, "lower_mark_eV": -9.2, "upper_mark_eV": -2.3}, "Ga 4p": {"electrons_per_atom": 1.9, "centre_eV": -3.25, "lower_mark_eV": -7.9, "upper_mark_eV": -0.8}}, "states_at_the_fermi_level_per_eV_per_atom": 0.42, "mean_states_per_eV_per_atom_in_ranges_from_the_fermi_level": {"−1.5 to 0 eV": 0.4, "−0.3 to 0 eV": 0.45, "0 to 0.3 eV": 0.33, "0 to 1.5 eV": 0.36}, "shares_at_the_fermi_level_percent": {"Ga 4p": 48, "Dy 5d": 27, "Ga 4s": 22, "the rest": 4}, "states_at_the_fermi_level_per_eV_per_atom_of_its_element": {"Dy 5d": 0.44, "Ga 4s": 0.12, "Ga 4p": 0.27}}, "structure": {"cell": {"a": 4.23}, "sites": [["Dy", "1a", 0, 0, 0], ["Ga", "3c", 0, 0.5, 0.5]], "relaxed_in": "r²SCAN", "starting_structure": "a calculated one from the Materials Project"}, "ground_state": {"method": "r²SCAN", "program": "our DFT code", "energy_above_hull_meV_per_atom": 33, "magnetic_order_without_4f_moments": "none"}, "notes_on_the_results": {"notes": ["Within 1.5 eV of the Fermi level the density of states, per eV and atom and averaged over about 0.1 eV, is highest (0.69) at the lower end of that range. Within 1.5 eV of the Fermi level it is lowest (0.20) at +0.40 eV.", "The remaining notes are on the crystal's structure and ground state.", "The crystal lies 33 meV per atom above another structure of this formula, one from the Materials Project in space group P6_3/mmc."]}, "run_times": {"this_property": ["Our DFT code, r²SCAN single point with density of states (4 atoms, 9×9×9 k-mesh, 16×16×16 k-mesh for the density of states): 8 s on 4 vCPUs (AMD EPYC)."]}}